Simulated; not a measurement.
{"material": "amorphous Ta₆₈Zr₁₈Al₁₄ oxide", "nominal_atomic_percent": {"Al": 4.28, "O": 69.42, "Ta": 20.8, "Zr": 5.5}, "how_its_cells_were_made": "The learned potential PET-MAD-S 1.6 cooled 6 melts of about 100 atoms (starting temperature 4100 to 4500 K) at 90 to 99 K/ps, with its pressure corrected to DFT's, to 45% of their starting temperature, and then to 300 K in a few ps. VASP, in r²SCAN+rVV10 without spin, then relaxed each glass's atoms and volume at 0 K. Springs kept the hot anions from pairing. So fast a quench leaves more disorder than a real glass has, and the composition may really crystallise or unmix.", "cell": "Number 2 of 6. One cell's values scatter about the glass's.", "atoms_in_the_cell": {"Al": 5, "O": 70, "Ta": 21, "Zr": 5}, "structure": {"method": "A learned potential's quench, last relaxed in r²SCAN+rVV10 by our DFT code.", "cubic_cell_side_angstrom": 10.791, "positions_angstrom": {"Al": [[3.53, 8.97, 3.04], [9.52, 1.78, 2.58], [7.01, 2.7, 4.86], [9.42, 3.0, 10.78], [5.81, 2.63, 8.17]], "O": [[9.46, 6.05, 3.75], [3.5, 4.87, 2.83], [5.08, 9.5, 4.16], [10.71, 2.04, 10.13], [6.51, 4.02, 9.06], [6.95, 5.02, 1.43], [1.93, 4.87, 8.88], [0.59, 9.26, 5.41], [2.13, 8.63, 1.82], [2.65, 8.15, 4.47], [10.44, 6.35, 6.06], [10.54, 3.99, 4.34], [6.98, 1.37, 7.82], [8.42, 8.69, 0.74], [5.73, 6.32, 7.71], [4.29, 9.87, 1.67], [1.42, 0.93, 5.5], [8.37, 10.74, 9.67], [2.88, 7.72, 10.02], [8.44, 8.72, 4.85], [6.21, 3.52, 6.4], [10.62, 1.49, 3.9], [10.22, 4.1, 7.03], [8.05, 5.58, 6.99], [1.27, 6.06, 3.4], [1.63, 3.45, 6.35], [9.23, 4.35, 9.69], [9.47, 0.36, 1.57], [4.21, 7.22, 2.94], [3.12, 10.68, 10.27], [3.44, 5.43, 0.29], [7.87, 2.29, 0.48], [7.62, 6.65, 9.99], [0.42, 7.76, 10.75], [1.63, 9.39, 7.71], [3.46, 1.76, 2.14], [6.34, 1.06, 4.97], [8.0, 2.42, 3.17], [9.55, 9.0, 8.06], [2.64, 2.4, 10.69], [1.2, 4.94, 0.94], [0.52, 10.17, 10.18], [10.37, 8.58, 2.72], [5.17, 1.95, 9.76], [1.22, 0.32, 1.94], [3.62, 0.2, 6.55], [9.64, 6.01, 1.33], [1.52, 3.19, 2.73], [5.76, 3.14, 3.55], [2.88, 10.5, 3.91], [4.42, 5.31, 5.14], [5.36, 7.46, 0.52], [6.17, 7.36, 5.44], [0.62, 6.78, 8.52], [5.72, 10.38, 10.61], [7.36, 4.99, 4.63], [9.95, 3.31, 1.68], [6.93, 9.45, 7.08], [3.8, 8.41, 6.59], [7.19, 9.97, 2.69], [4.87, 3.6, 1.1], [1.68, 1.45, 8.06], [3.45, 2.11, 4.62], [5.94, 1.23, 1.73], [4.16, 2.84, 7.59], [6.96, 7.23, 2.65], [8.63, 2.97, 5.59], [2.21, 6.05, 6.03], [5.09, 8.71, 8.95], [9.62, 0.8, 7.01]], "Ta": [[1.77, 1.32, 3.49], [1.02, 5.22, 7.18], [2.98, 2.01, 6.52], [1.78, 6.21, 10.26], [7.83, 5.2, 8.84], [8.06, 6.93, 1.05], [2.41, 9.62, 5.89], [5.51, 8.19, 7.22], [6.8, 8.65, 3.9], [1.47, 1.11, 9.82], [9.16, 4.92, 5.39], [6.05, 5.37, 6.0], [0.53, 9.35, 1.35], [4.35, 8.92, 10.68], [2.99, 6.25, 4.24], [2.87, 3.69, 1.42], [4.44, 1.08, 0.35], [10.72, 4.91, 2.62], [6.67, 3.12, 1.87], [0.34, 8.68, 8.84], [8.14, 10.74, 7.86]], "Zr": [[5.0, 5.84, 1.61], [4.95, 0.83, 3.69], [7.67, 10.73, 0.79], [10.21, 7.94, 4.62], [10.53, 2.2, 5.97]]}}, "density": {"method": "The volume that VASP's r²SCAN+rVV10 gave after the learned potential's quench.", "known_error": "It was 4% from the measured density (root mean square) in 45 oxide glasses and dense films.", "g_per_cm3": 7.28}, "thermal_conductivity": {"method": "Calculated by the harmonic theory of Allen and Feldman, in r²SCAN+rVV10 without spin, by our plane-wave PAW DFT code. That relaxed the cell's atoms again at its volume, to 0.003 eV/Å, and found its force constants by perturbation theory, at 500 eV and Γ. They were interpolated to 4×4×4 wavevectors, with the long-ranged forces of the Born charges. A mode's diffusivity sums its couplings to the others by the heat flux, and we gave that sum's delta function a Gaussian's standard deviation of 1.2 meV, which is four spacings of the lower half of the modes. The modes have Bose–Einstein statistics, and the structure is frozen at every temperature. Anharmonicity, the long free paths of sound waves, any electrons' heat and a film's interfaces are left out.", "known_error": "It usually reads low, and it failed its check on films. For about 55 bulk oxide glasses at room temperature, it gave a median 0.8 of the measured value, and 0.65 to 1.1 for eight in ten. About a quarter of those were measured as diffusivities, which we multiplied by our own heat capacities. For 19 oxide and nitride films the median was 0.8 too, but that range was 0.5 to 1.6, and it predicted the changes between one laboratory's films no better than assuming none. In–Zn and In–Ga–Zn oxides read 0.45 to 0.75, and no oxide of Hf or Zr could be checked. Other temperatures are nearly unchecked, and the cold values can be much lower still, as Si₃N₄'s was at 100 K.", "cautions": ["Some of these results are doubtful; see the notes after them."], "at_300_k_w_per_m_k": 0.815, "along_x_y_and_z_at_300_k_w_per_m_k": [0.834, 0.785, 0.826], "by_temperature_w_per_m_k": {"100 K": 0.404, "150 K": 0.557, "200 K": 0.67, "250 K": 0.753, "300 K": 0.815, "400 K": 0.896, "500 K": 0.943, "600 K": 0.973}, "notes_on_the_results": {"cautions": ["In this cell, some interpolated modes away from Γ are imaginary, and are left out."]}}, "dielectric_response": {"method": "Perturbation theory in r²SCAN+rVV10 by our DFT code, on a shifted 2×2×2 mesh, with the ions' part from the harmonic modes at Γ. One soft mode can dominate that part in a cell.", "known_error": "These weren't themselves checked against measurements. In 356 oxide cells both constants were a median 2% above those of a method in VASP, whose static constant erred by about 25% against measured oxides. That one was 1.6 to 1.8 times too high for five of nine films with much La or Zr, and only 0.4 to 0.6 of the four highest measured constants, those of Nb₂O₅, SrTa₂O₆, LaLuO₃ and a bismuth borate.", "electronic_dielectric_constant": 4.39, "static_dielectric_constant": 29.1, "mean_born_charges_e": {"Al": 3.37, "O": -2.41, "Ta": 5.98, "Zr": 5.26}}, "run_times": ["r²SCAN+rVV10 relaxation, perturbation theory with a field and Allen–Feldman sums in our DFT code (101 atoms): 577 s on 16 vCPUs (AMD EPYC)."]}